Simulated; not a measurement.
{"formula": "BaPtGeO6", "space_group": "P312", "property": "Bader charges", "method": {"name": "r²SCAN, with Bader's analysis of the density", "program": "our DFT code", "known_error": "In our tests on over 100 crystals, our DFT code's and VASP's mean charges of an element differed by 0.01 e in the median, and by about 0.3 e at most, in perchlorates, where our DFT code's match a calculation with all the electrons."}, "notes": ["A Bader charge is not an oxidation state: in a salt it's usually smaller, and in an alloy it also counts how the atoms share the space.", "Our own script averages the atoms' charges, and gives any maximum of the density on a bond between two like atoms of a non-metal or metalloid to those atoms.", "The values leave out spin–orbit coupling.", "The remaining notes are on the crystal's structure and ground state.", "The magnetic orders were compared without spin–orbit coupling, which is strong on Pt, and can change which is lowest.", "r²SCAN can choose the wrong magnetic order, or give one to a crystal that really has none."], "caution": "The crystal's structure or ground state is in some doubt; see the notes after the results.", "values": {"mean_charges_e": {"Ba": 1.71, "Pt": 1.96, "Ge": 2.5, "O": -1.03}, "mean_basin_volumes_Å3": {"Ba": 26.0, "Pt": 11.6, "Ge": 6.2, "O": 14.6}}, "structure": {"cell": {"a": 5.116, "c": 5.823}, "sites": [["Ba", "1a", 0, 0, 0], ["Pt", "1d", "1/3", "2/3", 0.5], ["Ge", "1f", "2/3", "1/3", 0.5], ["O", "6l", 0.3864, 0.0074, 0.6849]], "relaxed_in": "r²SCAN", "starting_structure": "a calculated one from the Alexandria database"}, "ground_state": {"method": "r²SCAN", "program": "our DFT code", "energy_above_hull_meV_per_atom": 101, "magnetic_order": "antiferromagnetic"}, "notes_on_the_results": {"notes": ["The remaining notes are on the crystal's structure and ground state.", "Without a U, the gap in r²SCAN of a compound with moments on an open d shell can be several times too narrow.", "By the formula's charges, its Pt has four 5d electrons, and in an octahedron spin–orbit coupling usually leaves such an ion with no moment (J = 0). So the real crystal may well have no moments on Pt, and no order of them. In our tests K₂OsBr₆ and Ba₂YIrO₆ kept their moments even with the coupling, though both are really non-magnetic (Warzanowski et al., doi:10.1103/PhysRevB.108.125120, 2023; and Hammerath et al., arXiv:1707.06027, 2017)."]}, "run_times": {"this_property": ["Our DFT code, r²SCAN single point with Bader charges (18 atoms, 500 k-points, spin-polarised): 33 s on 16 vCPUs (AMD EPYC)."]}}